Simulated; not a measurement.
{"formula": "CdNi4O8", "space_group": "R-3m", "property": "refractive index and optical absorption", "method": {"name": "r²SCAN+U by independent particles, moved to HSE06's gap, without excitons, local fields, phonons or spin–orbit coupling", "program": "dft", "known_error": "We have no test on magnets, and in our tests on 54 other crystals with direct gaps over 1.2 eV, it missed the refractive index measured below the gap by 3% on average."}, "notes": ["HSE06 can hold up moments and open a false gap in a compound that is really a metal, as many with one d electron or a mixed valence are.", "The onsets share the error of HSE06's gap. In our tests on 44 magnetic insulators of 3d metals, HSE06 missed the measured gap, mostly an edge of absorption, by 0.7 eV on average, and was usually too wide.", "The remaining notes are on the crystal's structure and ground state.", "In our tests on oxides of divalent Mn or Ni, the gap in r²SCAN with a U was mostly too narrow, by up to 1.8 eV.", "r²SCAN+U can choose the wrong magnetic order, or give one to a crystal that really has none."], "caution": "Some of these results are doubtful; see the notes after them.", "values": {"refractive_index_at_long_wavelengths": 2.54, "electronic_permittivity": 6.45, "refractive_index_at_589_nm": 2.88, "refractive_index_at_589_nm_by_polarisation": {"across c": 3.04, "along c": 2.52}, "birefringence_at_long_wavelengths": 0.397, "birefringence_at_589_nm": 0.53, "abbe_number": null, "onset_of_direct_absorption_at_1_per_μm_eV": 2.0, "onset_above_band_gap_eV": 0.61, "onset_of_direct_absorption_at_10_per_μm_eV": 2.97, "direct_absorption_at_589_nm_per_μm": 1.7, "efficiency_of_an_ideal_solar_cell_0.5_μm_thick_by_direct_absorption_percent": 15.3}, "structure": {"cell": {"a": 5.66, "c": 16.42}, "sites": [["Cd", "3a", 0, 0, 0], ["Ni", "3b", 0, 0, 0.5], ["Ni", "9d", 0.5, 0, 0.5], ["O", "6c", 0, 0, 0.2244], ["O", "18h", 0.1552, 0.8448, 0.1061]], "relaxed_in": "r²SCAN+U (U = 2.4 eV on Ni)", "starting_structure": "a calculated one, made by putting other elements into a structure from the Materials Project or the Crystallography Open Database and relaxing it with the learned potential PET-OMat"}, "ground_state": {"method": "r²SCAN+U", "program": "dft", "energy_above_hull_meV_per_atom": 53, "magnetic_order": "antiferromagnetic"}, "notes_on_the_results": {"notes": ["Every transition is moved up by 1.12 eV, which makes the least direct gap 1.40 eV, as in HSE06. That is also its band gap, to within 0.02 eV.", "The transition across r²SCAN+U's least direct gap is forbidden or nearly so: its Kane energy 2|p|²/m is under 0.01 eV. The first transition at that point whose mean Kane energy is 1 eV or more lies 2.40 eV higher.", "Direct absorption that is under 1 per μm, but can still matter in a thick piece, begins at the least direct gap of 1.40 eV.", "Some polarisation reaches 1 per μm at 1.96 eV, and at 2.05 eV all of them do, a spread of 0.09 eV. By axis, it is first reached at 1.99 eV across c and 2.03 eV along c.", "Up to 8 eV, the mean ε₂, smoothed by 0.1 eV, has peaks of 13 at 3.9 eV and 4.9 at 6.8 eV.", "Light of 589 nm lies above the direct gap, so the index there is the real part of a complex one, which we haven't tested and which can change fast with the wavelength. The mean index rises by 0.2324 from 656 to 486 nm, for an Abbe number of 8.1, which doesn't count, since the crystal absorbs at or near those wavelengths.", "Sunlight (AM1.5G) offers 33.4 mA/cm² above the band gap of 1.39 eV, of which a film 500 nm thick on a mirror, with no reflection at its front, absorbs 15.5. With only the radiative loss of a perfect absorber with that gap, a film's efficiency would be 15.3%. That is as uncertain as the absorption near the edge.", "The shift exceeds the gap that it corrects, so the strength of the absorption near the edge is uncertain. Where that absorption is strong, the index is uncertain too, even at long wavelengths. In a magnet one shift for all transitions is crude, and those within an ion's own shell, which colour many such crystals, are missing.", "The order of its spins splits polarisations that the given structure makes alike, so the spread of the onsets is unsure, and the birefringence may owe something to that order."]}, "run_times": {"this_property": ["HSE06 single point with band energies (26 atoms, 24 k-points, bands at 4 k-points, spin-polarised): 2.5 min on 16 vCPUs (Intel Xeon).", "r²SCAN+U single point with independent-particle optics (26 atoms, 160 k-points, 250 bands, k·p interpolation between the k-points, spin-polarised): 3.0 min on 16 vCPUs (Intel Xeon).", "r²SCAN+U single point with independent-particle optics (26 atoms, 160 k-points, 1 k-point for the optics, 70 empty bands, spin-polarised): 2.1 min on 16 vCPUs (Intel Xeon).", "Together these used 2.0 vCPU-hours."]}}